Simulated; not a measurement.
{"formula": "Sc2FeRh9", "space_group": "P4/mmm", "property": "magnetocrystalline anisotropy and orbital moments", "method": {"name": "r²SCAN with spin–orbit coupling, in the projected form, by second variation, summed by tetrahedra", "program": "dft", "known_error": "On 20 ferromagnetic metals in our tests, given their measured structures and orders, it had the measured easy direction for 16 and the anisotropy constant within a factor of two for 10, but another order can reverse its sign. r²SCAN has no unique form for spins that can tilt. On 60 random magnets with small cells, in the DFT code but with smearing, older PAW data and coarser k-meshes, the spin–orbit part in its multicollinear form, which we trust less, differed from the projected form's by a median of 21%, and had the other sign for 6. In the projected form, second variation came within 10% of self-consistent runs for 56 of the 58 of those that had both."}, "notes": ["The anisotropy is for 0 K, and includes the dipolar energy. We haven't tested the orbital moments against measurements.", "An element's sites are numbered as they come in the structure.", "The remaining notes are on the crystal's structure and ground state.", "r²SCAN puts the magnetic metals Cr, Fe and Co too low in energy beside many of their compounds, so one that has been made can seem unstable, most of all where that element is among its competing phases.", "r²SCAN can give a metal moments that are too large, or that the real one lacks, and can choose the wrong order."], "values": {"anisotropy_constant_MJ_per_m3": -0.42, "anisotropy_energy_meV_per_magnetic_atom": -0.45, "easy_plane_at_right_angles_to": "c", "direction_is_clear_of_the_k_point_error": true, "field_that_turns_it_out_of_the_plane_T": 3.6, "spin_magnetisation_T": 0.29, "orbital_moments_μB": {"spins along c": {"Fe": 0.054, "Rh1": 0.005, "Rh2": 0.002, "Rh3": 0.0, "Rh4": 0.013}, "spins along a": {"Fe": 0.05, "Rh1": 0.008, "Rh2": 0.006, "Rh3": 0.005, "Rh4": 0.014}}}, "structure": {"cell": {"a": 3.851, "c": 11.616}, "sites": [["Sc", "2g", 0, 0, 0.3309], ["Fe", "1a", 0, 0, 0], ["Rh", "1c", 0.5, 0.5, 0], ["Rh", "2e", 0, 0.5, 0.5], ["Rh", "2h", 0.5, 0.5, 0.3299], ["Rh", "4i", 0, 0.5, 0.1571]], "relaxed_in": "r²SCAN", "starting_structure": "a calculated one from the Alexandria database"}, "ground_state": {"method": "r²SCAN", "program": "dft", "energy_above_hull_meV_per_atom": 25, "magnetic_order": "ferromagnetic"}, "notes_on_the_results": {"notes": ["Spin–orbit coupling is added to the collinear state by second variation. In r²SCAN the spin moments within atomic spheres are Fe 3.38, Rh1 0.21, Rh2 −0.05, Rh4 0.23 μB.", "The spins lie in the plane at right angles to c. Along c they cost 0.45 meV per magnetic atom more, so K = −0.42 MJ/m³, to within about 0.03 from the k-points and how they are summed.", "In meV per magnetic atom, the energy along a less that along c is made of −0.357 from spin–orbit coupling in second variation with smearing, −0.038 from removing the smearing and −0.057 from the dipolar fields between the atoms (without a sample's shape). Half the change in each element's spin–orbit energy is Sc −0.001, Fe +0.101, Rh −0.466. That splits what two elements cause together equally between them, and would add up to the first part if second order were exact.", "Orbital moments are means over a site's atoms, projected on orthogonalised (Löwdin) atomic orbitals, in second variation, and positive where parallel to the atom's spin.", "As a magnet it has no easy axis, and so no magnetic hardness.", "The dipolar part is summed over the spin density of the run without spin–orbit coupling. It leaves out each atom's field on itself, taking an atom to be all the points that lie nearest to it. With touching spheres as the atoms, it would be −0.058 meV per magnetic atom, in place of −0.057.", "In its projected form, r²SCAN sees the spin density only along the direction that is being tested, so a tilt of the spins away from that direction has no exchange field.", "The finest k-mesh has 2,304 points. The directions' energies are summed on it by tetrahedra, which have no smearing but converge more slowly with the k-mesh. The density, the spin and orbital moments and the elements' shares have a Gaussian smearing of 0.1 eV. The PAW data and the cutoff, of 561 eV, are the defaults of the DFT code."]}, "run_times": {"this_property": ["r²SCAN single point (12 atoms, 288 k-points, spin-polarised): 60 s on 4 vCPUs (Intel Xeon).", "NumPy and SciPy, dipolar sum over the spin density: 10 s on 4 vCPUs (Intel Xeon).", "r²SCAN single point with force-theorem magnetic anisotropy, continued from the converged state (12 atoms, 288 k-points, 2,304-point k-mesh for the non-self-consistent bands, spin-polarised): 11 min on 4 vCPUs (Intel Xeon).", "Together these used 47 vCPU-minutes."]}}